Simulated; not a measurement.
{"formula": "Zr3IrAu2Zn3", "space_group": "P-62m", "property": "orbital make-up of the electronic states", "method": {"name": "r²SCAN, with Löwdin's projections of the states", "program": "our DFT code", "known_error": "In our tests on 61 crystals, our DFT code and VASP agreed within 0.05 eV on a centre and 1 point on a share nine times in ten, but another choice of orbitals often changes a share by 10 to 60% of itself, and typically moves a centre by 0.1 eV, or by 0.3 for an early metal's d and 0.7 for a metal's p."}, "notes": ["Our DFT code projects the states on free atoms' orbitals, made orthogonal by Löwdin's method, and our own script averages over energy, so counts and shares are approximate.", "A shell's centre is the mean energy of the middle 80% of its filled states, over all its element's atoms, and its marks are the means around their 10% and 90% points. Its count includes its share of the bonds, so a formally empty shell has one too.", "In our tests against measurement (in arXiv:1505.05245 and arXiv:2007.11150), r²SCAN put the d states of Zn and Cd 1.6 to 3.2 eV too high.", "Energies are from the Fermi level, and states are counted down to −12 eV, or −17 for Zr 4d and Zn 3d. A shell may have gaps between its marks, so its centre is a mean and needn't be a level. Weight in a distant band can pull a mark far out, and the centre too.", "Densities of states are of both spins, and are converged to about 5%, except beside narrow peaks and in dips. Those at the Fermi level are averaged over about 0.1 eV, so beside a steep edge they take in its tail.", "The rest of the states lies in shells that aren't named, such as most elements' outer s, or in no orbital, as between the atoms. Most metals' empty p shells aren't projected on, so their neighbours' counts and shares take in part of that weight.", "These states are calculated without spin–orbit coupling, which would split Au 5d and Ir 5d."], "structure": {"cell": {"a": 7.49, "c": 3.252}, "sites": [["Zr", "3f", 0.3684, 0, 0], ["Ir", "1a", 0, 0, 0], ["Au", "2d", "1/3", "2/3", 0.5], ["Zn", "3g", 0.717, 0, 0.5]], "relaxed_in": "r²SCAN", "starting_structure": "a calculated one from the Open Quantum Materials Database"}, "values": {"filled_shells": {"Zr 4d": {"electrons_per_atom": 3.3, "centre_eV": -2.29, "lower_mark_eV": -6.2, "upper_mark_eV": -0.2}, "Ir 5d": {"electrons_per_atom": 8.2, "centre_eV": -2.86, "lower_mark_eV": -4.9, "upper_mark_eV": -1.5}, "Au 5d": {"electrons_per_atom": 9.5, "centre_eV": -5.54, "lower_mark_eV": -6.8, "upper_mark_eV": -4.3}, "Zn 3d": {"electrons_per_atom": 9.9, "centre_eV": -7.28, "lower_mark_eV": -7.5, "upper_mark_eV": -6.6}}, "states_at_the_fermi_level_per_eV_per_atom": 0.51, "mean_states_per_eV_per_atom_in_ranges_from_the_fermi_level": {"−1.5 to 0 eV": 0.58, "−0.3 to 0 eV": 0.81, "0 to 0.3 eV": 0.39, "0 to 1.5 eV": 0.43}, "shares_at_the_fermi_level_percent": {"Zr 4d": 65, "Ir 5d": 5, "Au 5d": 5, "Zn 3d": 1, "the rest": 24}, "states_at_the_fermi_level_per_eV_per_atom_of_its_element": {"Zr 4d": 1.0, "Ir 5d": 0.25, "Au 5d": 0.11, "Zn 3d": 0.01}}, "ground_state": {"method": "r²SCAN", "program": "our DFT code", "energy_above_hull_meV_per_atom": 78, "magnetic_order": "none"}, "notes_on_the_results": {"notes": ["Within 1.5 eV of the Fermi level the density of states, per eV and atom and averaged over about 0.1 eV, is highest (1.02) at the upper end of that range. Within 1.5 eV of the Fermi level it is lowest (0.017) at +1.15 eV."]}, "run_times": {"this_property": ["Our DFT code, r²SCAN single point with density of states (9 atoms, 396 k-points, 2,000-point k-mesh for the density of states): 28 s on 16 vCPUs (Intel Xeon)."]}}